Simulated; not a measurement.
{"formula": "UO2", "space_group": "Fm-3m", "property": "relaxed structure and ground state", "method": {"name": "vdW-DF-cx", "program": "VASP 6.6.1", "in_general": "The crystal is relaxed with density functional theory in VASP, a plane-wave PAW code, using vdW-DF-cx, a nonlocal van der Waals functional, with spin. DFT starts from a learned potential's guess (PET-MAD or PET-OMat) where that lies near the starting structure, and from the starting structure too where the guess goes far. A few collinear magnetic orders are tried wherever a moment survives, and the relaxation keeps the starting symmetry unless such an order lowers it. All this is at 0 K, for perfectly ordered crystals, without zero-point energy, spin–orbit coupling or a Hubbard U. VASP gives the energies, forces and stresses, and our own optimiser moves the atoms and the cell, with the stress corrected for the finite cutoff.", "caveats": ["The moments on uranium are the spins alone, without the orbital moment, which opposes the spin and is usually as large or larger. The real moments on uranium, and their order, may be quite different, or they may vanish.", "A partly filled f shell can have several states, which VASP didn't search, so this one may not be the lowest. We haven't tested this functional against measurements on such crystals.", "The ground state's runs didn't search the filling of the open d or f shell, so a state of lower energy, perhaps with a gap, may have been missed."]}, "notes": ["The moments on uranium are the spins alone, without the orbital moment, which opposes the spin and is usually as large or larger. The real moments on uranium, and their order, may be quite different, or they may vanish.", "Uranium has no stable isotope, so this crystal is radioactive.", "A partly filled f shell can have several states, which VASP didn't search, so this one may not be the lowest. We haven't tested this functional against measurements on such crystals."], "caution": "Some of these results are doubtful; see the notes after them.", "values": {"volume_Å3_per_atom": 12.92, "density_g_per_cm3": 11.57, "formation_energy_eV_per_atom": -3.354, "band_gap_eV": 0.0, "magnetic_order": "ferromagnetic", "net_spin_moment_μB_per_formula_unit": 2.0, "largest_atomic_spin_moment_μB": 1.67}, "structure": {"cell": {"a": 5.372}, "sites": [["U", "4a", 0, 0, 0], ["O", "8c", 0.25, 0.25, 0.25]], "relaxed_in": "vdW-DF-cx", "starting_structure": "a measured one from the Crystallography Open Database", "before_relaxation": {"space_group": "Fm-3m", "cell": {"a": 5.468}, "sites": [["U", "4a", 0, 0, 0], ["O", "8c", 0.25, 0.25, 0.25]]}}, "measured": ["Measured at an unlisted temperature: a = 5.468 Å (Wyckoff, Crystal Structures, volume 1, 1963; COD 9009049). The relaxed volume is 5.2% smaller."], "notes_on_the_results": {"notes": ["Relaxed UO₂: space group Fm-3m, 3 atoms in the primitive cell, 12.92 Å³ per atom, 11.57 g/cm³", "Neighbours: U has 8 O at 2.33 Å [UO₈ cube]. O has 4 U at 2.33 Å. The shortest U–U distance is 3.80 Å.", "Formation energy: −3.354 eV per atom, from α-U (space group Cmcm) and O₂ molecules.", "Magnetism: ferromagnetic, with a net moment of 2.00 μB per formula unit (μ₀M = 0.601 T). The moments within atomic spheres, whose radii are about 0.4 of each atom's shortest bond and so grow with it, are U 1.67, O −0.04 μB.", "This is the lowest state found from 15 collinear starts. On the structure relaxed from parallel spins, rougher runs with fewer k-points give the states these energies in meV per U, by the share of U–U pairs that are opposed: parallel, 0; 1/4 at 3.80 Å and half at 5.37 Å, +51; 1/3 at 3.80 Å and 1/3 at 5.37 Å, +78; half at 3.80 Å and all at 5.37 Å (1.3 μB on U), +108. With each relaxed and with the full k-points, the best other state of short period lies 103 meV per U higher. An order that turns over less often, as with two layers up and two down, or unevenly, as with one spin in four, lies closer to parallel spins, at +50 meV per U with the full k-points, but isn't counted as the best other state. At least one more order whose period is longer than the shortest in its direction lies closer too, and isn't counted either. The list leaves out further states, from +148 up.", "The fillings of the 5f orbitals in these states weren't compared, so some of the difference between them may not be a coupling of the spins. A test from parallel spins can end in the filling that they have here, and so can't rule that out.", "Band gap (vdW-DF-cx): none, so it is a metal. The density of states at the Fermi level, averaged over about 0.1 eV, is 1.67 per eV per atom. Its spin polarisation is 100%, in favour of the majority spin. It is a half-metal: the minority spin has a gap of 4.00 eV, with the Fermi level 3.65 eV above the gap's lower edge. But vdW-DF-cx puts the filled 5f levels of uranium too high and the empty ones too low, which can close a gap, and makes what is said of the two spins unreliable. Such salts are usually insulators, so the real crystal may well have a gap."], "on_the_method": {"caveats": ["Band gap (vdW-DF-cx): none, so it is a metal. The density of states at the Fermi level, averaged over about 0.1 eV, is 1.67 per eV per atom. Its spin polarisation is 100%, in favour of the majority spin. It is a half-metal: the minority spin has a gap of 4.00 eV, with the Fermi level 3.65 eV above the gap's lower edge. But vdW-DF-cx puts the filled 5f levels of uranium too high and the empty ones too low, which can close a gap, and makes what is said of the two spins unreliable. Such salts are usually insulators, so the real crystal may well have a gap."]}}, "run_times": {"this_calculation": ["VASP, vdW-DF-cx single point, 21 runs: from 12 s (3 atoms, 7×7×7 k-mesh, light settings) to 3.6 min (12 atoms, 432 k-points, spin-polarised) on 16 vCPUs, summing to 17 min.", "The learned potential PET-OMat, finite-difference Hessian to precondition DFT's relaxation, 4 runs: from 9 s to 12 s (both of those: 3 atoms) on 4 vCPUs (AMD EPYC), summing to 40 s.", "VASP, vdW-DF-cx relaxation, 4 runs (spin-polarised, 3 steps): from 1.7 min (3 atoms, 8×8×8 k-mesh) to 5.6 min (12 atoms, 128 k-points) on 16 vCPUs (AMD EPYC), summing to 12 min.", "VASP, vdW-DF-cx single point with band energies (3 atoms, 14×14×14 k-mesh, bands at 119 k-points, spin-polarised): 67 s on 16 vCPUs (AMD EPYC).", "Together these used 8.2 vCPU-hours."]}}